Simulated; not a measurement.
{"formula": "K2NaLaF6", "space_group": "P2_1/c", "property": "relaxed structure and formation energy", "method": {"name": "r²SCAN", "program": "dft", "known_error": "On oxides and halides in our tests, it missed measured formation enthalpies by 0.07 eV per atom and volumes by 1% on average. Its competing phases and elements may have used any of our builds. Put on one zero, their energies agreed within 0.13 meV per atom in nine of ten, but about one magnetic run in fifty ended in another state."}, "notes": ["A learned potential took the relaxation's first steps, and DFT finished it. No distortion of lower symmetry was looked for, except any that an order of spins or orbitals brings, so the crystal may be unstable against one.", "The hull is built from a list of measured and predicted phases of these elements, in the same method. Most of those were relaxed by a learned potential and then loosely by DFT, which in a few left the potential's cell as it was.", "A label such as F1 counts that element's sites, in the structure's order.", "The formation energy is relative to bcc K, bcc Na, double hcp La and F₂ molecules.", "Our list of phases has no other structure of this formula, so none was compared.", "The gap of a halide in r²SCAN is typically 25 to 35% too narrow, by our tests."], "structure": {"cell": {"a": 6.224, "b": 6.39, "c": 10.675, "beta": 124.02}, "sites": [["K", "4e", 0.2257, 0.0527, 0.746], ["Na", "2a", 0, 0, 0], ["La", "2d", 0.5, 0, 0.5], ["F", "4e", 0.1498, 0.2055, 0.4462], ["F", "4e", 0.234, 0.7096, 0.4398], ["F", "4e", 0.3561, 0.0437, 0.2485]], "relaxed_in": "r²SCAN", "before_relaxation": {"source": "a calculated one from the Alexandria database", "space_group": "P2_1/c", "cell": {"a": 6.321, "b": 6.468, "c": 10.888, "beta": 124.14}, "sites": [["K", "4e", 0.2281, 0.0483, 0.7465], ["Na", "2a", 0, 0, 0], ["La", "2d", 0.5, 0, 0.5], ["F", "4e", 0.1558, 0.2044, 0.4482], ["F", "4e", 0.2381, 0.7125, 0.4411], ["F", "4e", 0.3573, 0.0435, 0.2526]]}}, "values": {"formation_energy_eV_per_atom": -3.515, "energy_above_hull_meV_per_atom": 76, "cohesive_energy_eV_per_atom": 4.71, "band_gap_eV": 7.34, "gap_is_direct": true, "least_direct_gap_eV": 7.34, "density_g_per_cm3": 3.34, "volume_Å3_per_atom": 17.59, "magnetic_order": "none", "dimensions_of_bonding": 3, "is_polar": false, "nearest_neighbours_Å": {"Na–F": 2.31, "La–F": 2.32, "K–F": 2.64}, "neighbours": {"K": "8 F at 2.64 to 3.31 Å [1 more F at 3.71 Å]", "Na": "6 F (2 at 2.31, 2 at 2.32 and 2 at 2.33 Å) [NaF₆ octahedron, angles 86 to 94°]", "La": "6 F (4 at 2.32 and 2 at 2.33 Å) [LaF₆ octahedron, angles 87 to 93°]", "F1": "1 Na at 2.31 Å, 1 La at 2.32 Å and 3 K (1 at 2.65, 1 at 2.88 and 1 at 3.12 Å)", "F2": "1 Na at 2.32 Å, 1 La at 2.33 Å and 3 K (1 at 2.64, 1 at 2.84 and 1 at 3.31 Å)", "F3": "1 La at 2.32 Å, 1 Na at 2.33 Å and 2 K at 2.64 and 2.70 Å"}, "shortest_distances_of_other_pairs_Å": {"K–Na": 3.59, "K–La": 3.64}, "lowest_mixture_of_other_formulas": [{"formula": "KLaF4", "space_group": "Pnma", "share_of_atoms": 0.6, "formation_energy_eV_per_atom": -4.025, "structure_is_from": "the Materials Project"}, {"formula": "KF", "space_group": "Fm-3m", "share_of_atoms": 0.2, "formation_energy_eV_per_atom": -2.929, "structure_is_from": "the Materials Project"}, {"formula": "NaF", "space_group": "Fm-3m", "share_of_atoms": 0.2, "formation_energy_eV_per_atom": -2.951, "structure_is_from": "the Materials Project"}], "energy_above_that_mixture_meV_per_atom": 76}, "notes_on_the_results": {"notes": ["Through its 6 F, Na shares corners with 6 La. Through its 6 F, La shares corners with 6 Na. That count leaves out K.", "No moments survive from a start with parallel spins.", "The band gap is direct, at Γ."]}, "run_times": {"relaxation_and_ground_state": ["The learned potential PET-MAD, first guess at the structure, which DFT may not use (20 atoms): 9 s on 4 vCPUs (Intel Xeon).", "r²SCAN single point (20 atoms, 36 k-points, spin-polarised): 32 s on 4 vCPUs (Intel Xeon).", "r²SCAN single point (20 atoms, 120 k-points): 12 s on 16 vCPUs (Intel Xeon).", "r²SCAN relaxation (20 atoms, 36 k-points, 4 steps): 10 s on 16 vCPUs (Intel Xeon).", "r²SCAN single point with band energies, 2 runs (20 atoms, 36 k-points): 10 s (bands at 29 k-points) and 14 s (bands at 84 k-points) on 16 vCPUs (Intel Xeon).", "Together these used 15 vCPU-minutes."]}}